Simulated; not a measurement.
{"formula": "ScHfCu6", "space_group": "Pmm2", "property": "Bader charges", "method": {"name": "r²SCAN, with Bader's analysis of the density", "program": "our DFT code", "known_error": "In our tests on over 100 crystals, our DFT code's and VASP's mean charges of an element differed by 0.01 e in the median, and by about 0.3 e at most, in perchlorates, where our DFT code's match a calculation with all the electrons."}, "notes": ["A Bader charge is not an oxidation state: in a salt it's usually smaller, and in an alloy it also counts how the atoms share the space.", "Our own script averages the atoms' charges, and gives any maximum of the density on a bond between two like atoms of a non-metal or metalloid to those atoms.", "Electrons between the atoms, as in an electride, count as an atom's unless the density has a maximum there.", "The values leave out spin–orbit coupling."], "structure": {"cell": {"a": 4.41, "b": 5.486, "c": 4.588}, "sites": [["Sc", "1a", 0, 0, 0], ["Hf", "1d", 0.5, 0.5, 0.2999], ["Cu", "1b", 0, 0.5, 0.9592], ["Cu", "1c", 0.5, 0, 0.3425], ["Cu", "2g", 0, 0.2578, 0.4927], ["Cu", "2h", 0.5, 0.2448, 0.8045]], "relaxed_in": "r²SCAN", "starting_structure": "a calculated one from the Open Quantum Materials Database"}, "values": {"mean_charges_e": {"Sc": 1.58, "Hf": 1.59, "Cu": -0.53}, "mean_basin_volumes_Å3": {"Sc": 10.2, "Hf": 13.3, "Cu": 14.6}}, "ground_state": {"method": "r²SCAN", "program": "our DFT code", "energy_above_hull_meV_per_atom": 33, "magnetic_order": "none"}, "run_times": {"this_property": ["Our DFT code, r²SCAN single point with Bader charges (8 atoms, 768 k-points): 97 s on 4 vCPUs (AMD EPYC)."]}}